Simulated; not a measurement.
{"material": "amorphous As₁₉Si₁₈Sb₅Se₅₈", "nominal_atomic_percent": {"As": 19.0, "Sb": 5.0, "Se": 58.0, "Si": 18.0}, "how_its_cells_were_made": "A learned potential (a NEP) cooled 6 melts of about 100 atoms (starting temperature 1200 K) at 0.7 K/ps, under 0.3 GPa, and another, PET-MAD, annealed them. VASP, in r²SCAN+rVV10 without spin, then relaxed each glass's atoms and volume at 0 K. The melts were cooled under a load, which was chosen to bring six trial glasses near their measured densities. So fast a quench leaves more disorder than a real glass has, and the composition may really crystallise or unmix.", "cell": "Number 6 of 6. One cell's values scatter about the glass's.", "atoms_in_the_cell": {"As": 19, "Sb": 5, "Se": 58, "Si": 18}, "structure": {"method": "A learned potential's quench, last relaxed in r²SCAN+rVV10 by our DFT code.", "cubic_cell_side_angstrom": 14.425, "positions_angstrom": {"As": [[6.61, 3.62, 5.81], [1.49, 7.06, 10.04], [7.71, 9.43, 9.93], [5.76, 10.3, 13.19], [10.67, 11.41, 5.71], [5.66, 14.42, 9.3], [3.57, 13.86, 0.54], [0.38, 0.62, 1.97], [10.03, 8.25, 7.53], [10.85, 5.74, 13.12], [4.83, 11.94, 11.51], [1.3, 14.4, 14.2], [6.51, 2.87, 3.45], [14.23, 12.85, 0.96], [2.46, 11.36, 11.04], [3.25, 11.45, 1.17], [3.66, 13.2, 8.46], [6.07, 1.06, 7.05], [4.09, 3.89, 5.44]], "Sb": [[1.2, 7.62, 12.75], [12.52, 3.13, 5.73], [0.21, 6.18, 3.91], [3.75, 0.09, 6.08], [12.49, 11.29, 8.89]], "Se": [[4.11, 7.25, 4.07], [9.98, 8.57, 9.93], [10.0, 3.13, 6.51], [7.98, 10.03, 12.23], [8.12, 11.67, 3.57], [5.06, 11.61, 7.2], [10.33, 2.17, 12.94], [12.02, 0.9, 4.44], [12.29, 4.99, 3.98], [3.55, 6.53, 12.04], [2.17, 7.39, 1.28], [10.25, 14.1, 1.44], [1.52, 10.22, 12.95], [13.16, 8.77, 1.84], [10.76, 4.16, 10.14], [1.18, 5.78, 6.34], [4.4, 13.97, 12.65], [2.07, 9.42, 6.01], [4.57, 6.82, 7.52], [7.37, 0.62, 3.48], [6.83, 8.7, 2.1], [0.49, 1.47, 8.84], [11.97, 9.62, 6.77], [12.03, 7.86, 12.63], [8.52, 5.95, 12.5], [0.42, 11.84, 7.89], [12.17, 11.71, 3.83], [4.02, 4.03, 0.31], [14.29, 5.13, 10.17], [13.77, 13.0, 11.17], [3.09, 9.55, 9.59], [4.52, 11.6, 3.24], [3.23, 2.44, 7.17], [8.4, 13.93, 11.75], [12.0, 13.21, 12.77], [7.12, 2.88, 10.93], [0.75, 4.63, 13.77], [10.39, 6.45, 0.95], [2.96, 2.94, 11.16], [7.51, 5.84, 5.06], [6.97, 1.59, 0.08], [6.93, 9.21, 5.89], [13.14, 2.13, 1.05], [1.49, 4.12, 3.02], [11.51, 6.4, 7.37], [7.92, 5.49, 8.62], [13.74, 2.2, 12.06], [6.62, 12.03, 0.2], [10.15, 8.48, 4.0], [10.27, 10.29, 0.67], [14.07, 8.41, 8.92], [8.05, 14.09, 6.76], [4.21, 2.23, 3.66], [1.33, 11.85, 2.53], [8.55, 11.43, 8.87], [11.27, 0.67, 9.61], [9.8, 3.11, 2.15], [11.48, 13.08, 7.21]], "Si": [[8.59, 1.22, 1.66], [11.47, 8.35, 0.34], [8.6, 4.61, 10.65], [13.42, 0.74, 10.37], [0.77, 3.1, 10.51], [11.41, 1.49, 2.33], [2.84, 4.5, 12.84], [10.04, 4.79, 8.06], [1.27, 9.75, 8.13], [2.88, 7.27, 6.02], [8.05, 9.41, 3.9], [6.84, 12.74, 8.11], [6.42, 10.97, 2.21], [8.16, 1.64, 12.57], [2.16, 5.19, 1.13], [5.82, 7.21, 5.6], [10.54, 0.24, 11.72], [11.37, 9.95, 2.64]]}}, "density": {"method": "The volume that VASP's r²SCAN+rVV10 gave after the learned potential's quench.", "known_error": "It was about 4% under the measured density in 32 chalcogenide glasses and films.", "g_per_cm3": 3.94}, "thermal_conductivity": {"method": "Calculated by the harmonic theory of Allen and Feldman, in r²SCAN+rVV10 without spin, by our plane-wave PAW DFT code. That relaxed the cell's atoms again at its volume, to 0.003 eV/Å, and found its force constants by perturbation theory, at 300 eV and Γ. They were interpolated to 4×4×4 wavevectors, with the long-ranged forces of the Born charges. A mode's diffusivity sums its couplings to the others by the heat flux, and we gave that sum's delta function a Gaussian's standard deviation of 0.44 meV, which is four spacings of the lower half of the modes. The modes have Bose–Einstein statistics, and the structure is frozen at every temperature. Anharmonicity, the long free paths of sound waves, any electrons' heat and a film's interfaces are left out.", "known_error": "It usually reads low, and it failed its check on changes. For about 35 chalcogenide glasses and films at room temperature, it gave a median of about 0.75 of the measured value, and 0.6 to 1.15 for eight in ten. Most bulk selenides read about 0.7, as did Ge₂Sb₂Te₅, the best-measured film, while one laboratory's films and two Te-rich glasses mostly read high. It followed the changes among bulk Ge–Ga–Se glasses, but among like tellurides it did worse than assuming none. Other temperatures are unchecked, and many such glasses soften or crystallise below 600 K.", "at_300_k_w_per_m_k": 0.139, "along_x_y_and_z_at_300_k_w_per_m_k": [0.124, 0.132, 0.162], "by_temperature_w_per_m_k": {"100 K": 0.123, "150 K": 0.132, "200 K": 0.136, "250 K": 0.138, "300 K": 0.139, "400 K": 0.141, "500 K": 0.142, "600 K": 0.142}}, "dielectric_response": {"method": "Perturbation theory in r²SCAN+rVV10 by our DFT code, on one shifted k-point, with the ions' part from the harmonic modes at Γ. One soft mode can dominate that part in a cell.", "known_error": "These weren't checked against measurements, and defect levels in a quenched cell's gap can inflate them. In 99 chalcogenide cells the electronic constant was a median 6% above that of a method in VASP, and the static one 9%.", "electronic_dielectric_constant": 6.48, "static_dielectric_constant": 10.9, "mean_born_charges_e": {"As": 0.93, "Sb": 2.51, "Se": -1.24, "Si": 2.32}}, "run_times": ["r²SCAN+rVV10 relaxation, perturbation theory with a field and Allen–Feldman sums in our DFT code (100 atoms): 980 s on 16 vCPUs (AMD EPYC)."]}